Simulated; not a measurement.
{"formula": "YSc2Fe9", "space_group": "R-3m", "property": "magnetic moments under pressure", "method": {"name": "r²SCAN, from cells of slightly less and more volume with the shape and atoms relaxed, at 0 K", "program": "dft", "known_error": "In our tests of r²SCAN on three strongly magnetic metals, the net moment's fall with pressure was within 12% of the measured one in two of them, but three times too small in YFe₂, and in 29 crystals whose d ln m/d ln V was 1 or more, another meta-GGA found no magnetic order in half, and typically differed by a factor of two in the rest."}, "notes": ["The remaining notes are on the crystal's structure and ground state.", "r²SCAN puts the magnetic metals Cr, Fe and Co too low in energy beside many of their compounds, so one that has been made can seem unstable, most of all where that element is among its competing phases.", "r²SCAN can give a metal moments that are too large, or that the real one lacks, and can choose the wrong order."], "structure": {"cell": {"a": 5.051, "c": 23.95}, "sites": [["Y", "3a", 0, 0, 0], ["Sc", "6c", 0, 0, 0.1439], ["Fe", "3b", 0, 0, 0.5], ["Fe", "6c", 0, 0, 0.3329], ["Fe", "18h", 0.1666, 0.8334, 0.2501]], "relaxed_in": "r²SCAN", "starting_structure": "a calculated one from the Alexandria database"}, "values": {"log_moment_slope_with_log_volume": 0.79, "hydrostatic_bulk_modulus_GPa": 118}, "ground_state": {"method": "r²SCAN", "program": "dft", "energy_above_hull_meV_per_atom": 11, "magnetic_order": "ferrimagnetic"}, "notes_on_the_results": {"notes": ["With 2% less and more volume (steps of 0.02 in ln V), and the shape and atoms relaxed, in the same magnetic order, the pressure changes by +2.40 and −2.31 GPa, which is a bulk modulus of 118 GPa. Each 1% of volume changes a by 0.37% and c by 0.26%.", "The integral of the spin density's size, which is 2.36 μB per atom, changes by −1.65% when squeezed and by +1.52% when stretched, so d ln m/d ln V is 0.79. The net moment changes by −0.264 and +0.188 μB per formula unit."]}, "run_times": {"this_property": ["r²SCAN relaxation in a fixed cell, 5 runs (12 atoms, 500 k-points, spin-polarised): from 13 s (3 steps) to 60 s (4 steps) on 16 vCPUs, summing to 3.1 min."]}}